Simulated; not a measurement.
{"property": "XPS core-level shifts at a defect", "host": "monoclinic ZrO₂", "formula": "ZrO2", "space_group": "P2_1/c", "defect": "La on a site of Zr next to Nb on a site of Zr", "symbol": "La_Zr–Nb_Zr(0)", "charge": 0, "series": ["Core-level shifts of Nb in monoclinic ZrO₂", "Core-level shifts of the host's atoms around a guest on a site of Zr next to Nb on a site of Zr in monoclinic ZrO₂"], "method": "Every value is calculated by DFT, and not measured, in the plane-wave PAW program VASP 6.6.1. The cell has 144 sites, on a lattice from r²SCAN in our DFT code, with one mean-value k-point, a cutoff of 410 eV and the PAW files La, Nb_sv, O and Zr_sv. The start is the lowest state of this charge in an earlier search of many sites, shapes and spins, in r²SCAN and HSE06. Its relaxation is in the meta-GGA r²SCAN, as a closed shell. That state's bonds, charges and core levels are used to choose at most three atoms, within 5.5 Å of the defect. On that structure, r²SCAN, the screened hybrid HSE06 and the GGA PBEsol give each one's binding energy as the difference of two total energies (ΔSCF), without and with a whole core hole. Its electron leaves the cell, the valence electrons relax, and the atoms and the other core electrons are held. The hole has no spin, and there is no spin–orbit coupling. Such an energy holds a constant of the PAW file, so only its shift is given, from a reference in the same supercell. Our own code aligns each cell with the perfect one by its far atoms' core levels, and takes out the potential of a charged defect's images, as Kumagai and Oba's point charges (Phys. Rev. B 89, 195205) in the crystal's calculated static permittivity. Bader charges are from critic2, with the smooth valence density summed in the whole density's basins, so they can differ from all-electron ones. The warm-ups start from neutral atoms' density, which in a charged cell draws a harmless warning from VASP's mixer (BRMIX).", "definitions": "A positive shift is to a higher binding energy. It's that between two peaks of one sample, with one Fermi level, in the limit of few defects. A defect that moves the Fermi level also moves all the peaks together, which isn't counted. A charged defect's own potential is counted, with no screening by free carriers or by a nearby defect of the other sign. The initial-state part is from the Kohn–Sham core level in the ground state, and the screening part is the rest, which is negative where the electrons screen the hole better than at the reference. The final state is the one that an SCF with a closed shell reached, and there are no satellites, widths or intensities. Few atoms lie beside a dilute defect, so a shift doesn't show that its peak could be seen. A small v is a vacancy.", "lab_check": "This method missed its lab check, whose mark was a mean miss of 25%. On 36 shifts of a host's atom with one or two known bonds changed, r²SCAN's mean miss was 0.63 eV, or 56% of the measured shifts' mean size (59% in HSE06 and 52% in PBEsol). Of the 34 that were measured at 0.3 eV or more, it gave 33 the right sign and 1 almost no shift, but it gave the smaller shift of Si–H in silicon the wrong sign. All are lines of O, C, Si, Ge or As, so no metal's line was checked, and none was measured at a lone defect in a bulk crystal. They are of the same bond at a surface, at an interface or in a film, where its strain, screening and charge differ. Our shift was too large in 13 of the 14 where our defect was charged (mostly O–H), and too small in 15 of the 22 where it was neutral. On 6 shifts between two forms of a guest, mostly in heavily doped or implanted samples, r²SCAN's mean miss was 2.55 eV (89%), with every sign right. Most of that miss is from two shifts in SiO₂ between forms of opposite charge, which it made about 2.5 times too large.", "known_error": "In our tests in r²SCAN, a cell about twice as large moved 35 shifts at 16 charged defects by a mean 0.02 eV (1.5% of their mean size) and at most 0.08, and 12 shifts at 6 neutral ones by a mean 0.04 eV (6%) and at most 0.15, at a deep defect in silicon. A cutoff of 600 eV with harder PAW files for the light elements moved 20 shifts by a mean 0.01 eV (0.7%). Like atoms' core levels in the perfect cells differ by up to 0.04 eV, and mostly by under 0.01, so a shift of under 0.1 eV means little. Searching 61 defects again, with three times the random moves, found a lower state at 7 of their 183 stable charges (4%).", "notes": ["La's own line isn't given, as charge that falls into its 4f shell splits that line."], "lines": [{"line": "Nb 3d", "atom": "Nb2", "which": "the defect's own Nb", "neighbours_in_r²SCAN": "7 O at 1.88 to 2.26 Å", "Bader_charge_in_r²SCAN_e": 2.81, "against": "the line of Nb_Zr(+1) in the same crystal", "shift_eV": {"r²SCAN": -0.29, "HSE06": -0.32, "PBEsol": -0.28}, "agreement_between_methods": "The three methods agree on the sign. They span 0.04 eV, or 13% of their mean size.", "parts_in_r²SCAN_eV": {"initial_state": -0.32, "screening": 0.03}, "alignment_and_images_included_in_r²SCAN_eV": -0.09, "reference_sites_in_r²SCAN": [{"neighbours": "7 O at 1.92 to 2.26 Å", "Bader_charge_e": 2.83}]}, {"line": "O 1s", "atom": "O3", "which": "the O whose bonds the defect changes most, or one of several such, which is on or near a site of its own, 1.9 Å from the nearest part of the defect", "neighbours_in_r²SCAN": "1 Nb at 1.88 Å, 1 Zr at 2.20 Å and 1 La at 2.32 Å", "Bader_charge_in_r²SCAN_e": -1.19, "against": "the line of O on the same kind of site in the perfect crystal", "shift_eV": {"r²SCAN": 0.16, "HSE06": 0.18, "PBEsol": 0.15}, "shift_from_the_mean_line_of_all_its_sites_eV": {"r²SCAN": -0.06, "HSE06": -0.07, "PBEsol": -0.07}, "agreement_between_methods": "The three methods agree on the sign. They span 0.03 eV, or 18% of their mean size.", "parts_in_r²SCAN_eV": {"initial_state": 0.32, "screening": -0.16}, "alignment_and_images_included_in_r²SCAN_eV": 0.07, "reference_sites_in_r²SCAN": [{"share": 0.5, "neighbours": "4 Zr at 2.15 to 2.27 Å", "Bader_charge_e": -1.36, "shift_from_the_mean_eV": 0.22}, {"is_this_atom's": true, "share": 0.5, "neighbours": "3 Zr at 2.05 to 2.16 Å", "Bader_charge_e": -1.3, "shift_from_the_mean_eV": -0.22}]}, {"line": "O 1s", "atom": "O4", "which": "of the O at and around the defect, the one with the largest initial-state shift, which is on or near a site of its own, 1.9 Å from the nearest part of the defect", "neighbours_in_r²SCAN": "1 Nb at 1.94 Å and 2 Zr at 2.15 to 2.21 Å", "Bader_charge_in_r²SCAN_e": -1.24, "against": "the line of O on the same kind of site in the perfect crystal", "shift_eV": {"r²SCAN": 0.43, "HSE06": 0.46, "PBEsol": 0.4}, "shift_from_the_mean_line_of_all_its_sites_eV": {"r²SCAN": 0.2, "HSE06": 0.21, "PBEsol": 0.17}, "agreement_between_methods": "The three methods agree on the sign. They span 0.06 eV, or 14% of their mean size.", "parts_in_r²SCAN_eV": {"initial_state": 0.59, "screening": -0.16}, "alignment_and_images_included_in_r²SCAN_eV": 0.07, "reference_sites_in_r²SCAN": [{"share": 0.5, "neighbours": "4 Zr at 2.15 to 2.27 Å", "Bader_charge_e": -1.36, "shift_from_the_mean_eV": 0.22}, {"is_this_atom's": true, "share": 0.5, "neighbours": "3 Zr at 2.05 to 2.16 Å", "Bader_charge_e": -1.3, "shift_from_the_mean_eV": -0.22}]}], "structure_in_r²SCAN": {"shape": "One La lies on a 7-fold site of Zr, with 7 O at 2.24 to 2.43 Å. One Nb lies on a 7-fold site of Zr, with 7 O at 1.88 to 2.26 Å. Those two atoms are 4.01 Å apart.", "largest_force_eV_per_Å": 0.03, "triplet_above_the_closed_shell_at_this_structure_and_k_point_eV": 3.91, "nearest_and_most_shifted_atoms": {"columns": "atom, x, y and z (Å from the defect's middle), Bader charge (e), and initial-state shift (eV; Nb 3d, O 1s and Zr 3d) from its own site in the perfect crystal, or for one of the defect's own atoms from its reference", "rows": ["La1 1.443 1.376 -0.197 +2.14 –", "Nb2 -1.443 -1.376 0.197 +2.81 -0.32", "O3 0.131 -0.404 0.505 -1.19 +0.32", "O4 -0.315 -2.805 -0.471 -1.24 +0.59", "O5 -2.971 -2.413 1.129 -1.31 +0.34", "O6 -2.078 0.076 -1.155 -1.32 +0.28", "O7 -0.737 -1.995 2.093 -1.26 +0.18", "O8 -2.561 -2.374 -1.434 -1.33 +0.19", "O9 -0.464 2.463 -0.635 -1.29 -0.23", "O10 -2.498 0.212 1.406 -1.34 +0.09", "O11 2.286 2.929 1.311 -1.35 -0.18", "O12 0.648 0.591 -2.306 -1.29 -0.28", "O13 3.159 0.096 -1.322 -1.35 -0.27", "O14 2.704 2.971 -1.515 -1.34 -0.12", "O15 2.648 0.157 1.523 -1.35 -0.13", "Zr16 1.043 -0.919 2.437 +2.66 +0.07", "O17 -2.714 2.845 -1.489 -1.35 -0.22"]}, "references": {"Nb_Zr(+1)": "One Nb lies on a 7-fold site of Zr, with 7 O at 1.92 to 2.26 Å."}, "primitive_cell_Å": ["5.1534 0.0000 -0.0098", "0.0000 5.2249 0.0000", "-0.8617 0.0000 5.2606"], "supercell_matrix": [[-1, -2, -1], [1, -2, 1], [-2, 1, 1]], "nearest_image_Å": 12.5}, "run_times": ["r²SCAN relaxation in VASP, with core levels and a triplet's single point, 2 runs (144 atoms): 1,247 to 1,502 s each on 16 vCPUs (AMD EPYC, Intel Xeon).", "r²SCAN relaxation of the perfect cell in VASP, with core levels and Bader charges (144 atoms): 405 s on 16 vCPUs (AMD EPYC).", "r²SCAN single point in VASP, and its Bader charges in critic2, 3 runs (144 atoms): 184 to 424 s each on 16 vCPUs (AMD EPYC, Intel Xeon).", "r²SCAN single points without a core hole and with each, in VASP, from a semilocal warm-up, 3 runs (144 atoms): 598 to 1,543 s each on 16 vCPUs (AMD EPYC).", "HSE06 single point without a core hole, in VASP, from a semilocal warm-up, 3 runs (144 atoms): 890 to 1,371 s each on 16 vCPUs (AMD EPYC, Intel Xeon).", "HSE06 single point with a core hole, in VASP, from a semilocal warm-up, 6 runs (144 atoms): 1,107 to 1,781 s each on 16 vCPUs (AMD EPYC, Intel Xeon).", "PBEsol single points without a core hole and with each, in VASP, from a semilocal warm-up, 3 runs (144 atoms): 247 to 523 s each on 16 vCPUs (AMD EPYC, Intel Xeon).", "PBEsol single point without a core hole, in VASP, from a semilocal warm-up (144 atoms): 140 s on 16 vCPUs (AMD EPYC)."]}